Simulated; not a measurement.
{"material": "NbC on α-Ga₂O₃(0001)", "family": "contacts to zinc oxide and gallium oxide", "design": {"semiconductor": "alpha-Ga2O3", "face": "(0001)", "contact": "NbC"}, "name": "NbC on α-Ga₂O₃(0001)", "semiconductor": "alpha-Ga2O3", "semiconductor_face": "(0001)", "contact": "NbC", "contact_structure": "rock salt", "contact_space_group": "Fm-3m", "spin": "none, so any magnetic order is left out", "terminating_element": null, "segregated_element": null, "method": "Periodic cells of alternating semiconductor and contact, each with two interfaces and its own orientation of the contact, which takes the strain. The learned potential PET-MAD chose each cell's endings and arrangement. Our DFT code then relaxed all but the semiconductor's middle in r²SCAN (PAW, 480 eV). A barrier joins r²SCAN's Fermi level to the bulk's HSE06 band edges through the electrostatic potential in that middle, with spin–orbit coupling in the valence edge. It and the interface energy are means of the cell's two interfaces. The interface energy is against the bulk semiconductor and the strained contact, whose strain energy is the learned potential's, at the chemical potentials given, which are in the middle of any range that is left free, and against the pure element for any added atoms. That with no reservoir has each cell at the potentials that favour it least, of those that the two crystals allow. A relaxation has settled once its forces are under 0.12 eV/Å and the next step promises under 0.03 eV, or once they are under 0.35 eV/Å and two steps have gained under 0.03 eV.", "check_against_measurements": {"summary": "This method failed its comparison with measurements on such contacts. Against published electron barriers of 28 contacts on ZnO and β-Ga₂O₃, it was 0.57 eV off (root mean square), and 0.28 eV too low on average. The difference between two contacts was 0.75 eV off, which is worse than the 0.25 eV of predicting none, as it makes barriers vary with the metal far more than measured ones do. Compounds and interface energies are unchecked. That comparison came before the search was made to favour stoichiometric faces, and a rerun of most of its cases was still worse than predicting none. The calculated gaps of ZnO and β-Ga₂O₃ are only 2.50 and 4.19 eV, against a measured 3.35 (as quoted in Allen's thesis, University of Canterbury, 2008) and 4.88 (as quoted by Mock et al., Physical Review B 96, 245205, 2017), so hole barriers are probably too low. So these values are this method's, and aren't known to be a real contact's.", "properties": {}}, "notes": ["every interface is clean and at 0 K; the search lets the outer 3 to 4 Å of each crystal mix, which for a reactive metal can take up most or all of the contact, as that may be only 11 Å thick", "the search is short and can miss the lowest arrangement, and the barriers have no image lowering or band bending", "the k-mesh is shifted to leave out the zone's centre, so states at a band's very edge aren't sampled; a negative barrier means that the Fermi level lies in the band, and its size is rough", "VASP supplied the band edges' small steps from the k-mesh to the true extrema, and the spin–orbit shift", "in choosing the cells, any more or less O than a stoichiometric face has was priced at whichever end of the semiconductor's range of chemical potentials favours it least"], "caution": "Some of these results are doubtful; see the notes after them.", "electron_barrier_eV": 0.31, "hole_barrier_eV": 4.31, "hse06_band_gap_eV": 4.62, "interface_energy_J_per_m2": -1.17, "interface_energy_with_no_reservoir_J_per_m2": 1.36, "values_are": "means over the cells", "cells_without_a_result": 0, "barrier_standard_error_eV": 0.19, "barrier_standard_error_is": "from the 0.27 eV by which such a contact's cells usually scatter", "chemical_potentials_against_the_elements_eV": {"Ga": -2.59, "O": -1.72, "Nb": -0.69, "C": -0.69}, "cells": [{"contact_face": "(111)", "contact_strains_percent": [3.0, 3.0], "area_angstrom2": 64.5, "formula": "C35Ga60Nb42O99", "electron_barrier_eV": 0.19, "hole_barrier_eV": 4.43, "interface_energy_J_per_m2": -1.14, "rough_electron_barriers_at_the_semiconductors_upper_and_lower_faces_from_the_field_in_its_middle_eV": [-0.16, 0.54], "k_mesh": [4, 4, 1], "largest_force_eV_per_angstrom": 0.068, "relaxation_settled": true, "thickest_mixed_layer_angstrom": 0.0, "contact_atoms": 77, "contact_atoms_over_3.6_angstrom_from_the_semiconductors": 49, "structure_from_the_learned_potential": {"lattice_angstrom": [[0.0, 8.633, 0.0], [-7.476, -4.317, 0.0], [-0.36, 3.893, 38.406]], "species": ["Nb", "Nb", "Nb", "Nb", "Nb", "Nb", "Nb", "C", "C", "C", "C", "C", "C", "C", "Nb", "Nb", "Nb", "Nb", "Nb", "Nb", "Nb", "O", "O", "O", "O", "O", "O", "O", "O", "O", "Ga", "Ga", "Ga", "Ga", "Ga", "Ga", "O", "O", "O", "O", "O", "O", "O", "O", "O", "Ga", "Ga", "Ga", "Ga", "Ga", "Ga", "O", "O", "O", "O", "O", "O", "O", "O", "O", "Ga", "Ga", "Ga", "Ga", "Ga", "Ga", "O", "O", "O", "O", "O", "O", "O", "O", "O", "Ga", "Ga", "Ga", "Ga", "Ga", "Ga", "O", "O", "O", "O", "O", "O", "O", "O", "O", "Ga", "Ga", "Ga", "Ga", "Ga", "Ga", "O", "O", "O", "O", "O", "O", "O", "O", "O", "Ga", "Ga", "Ga", "Ga", "Ga", "Ga", "O", "O", "O", "O", "O", "O", "O", "O", "O", "Ga", "Ga", "Ga", "Ga", "Ga", "Ga", "O", "O", "O", "O", "O", "O", "O", "O", "O", "Ga", "Ga", "Ga", "Ga", "Ga", "Ga", "O", "O", "O", "O", "O", "O", "O", "O", "O", "Ga", "Ga", "Ga", "Ga", "Ga", "Ga", "O", "O", "O", "O", "O", "O", "O", "O", "O", "Ga", "Ga", "Ga", "Ga", "Ga", "Ga", "O", "O", "O", "O", "O", "O", "O", "O", "O", "Nb", "Nb", "Nb", "Nb", "Nb", "Nb", "Nb", "C", "C", "C", "C", "C", "C", "C", "Nb", "Nb", "Nb", "Nb", "Nb", "Nb", "Nb", "C", "C", "C", "C", "C", "C", "C", "Nb", "Nb", "Nb", "Nb", "Nb", "Nb", "Nb", "C", "C", "C", "C", "C", "C", "C", "Nb", "Nb", "Nb", "Nb", "Nb", "Nb", "Nb", "C", "C", "C", "C", "C", "C", "C"], "cartesian_positions_angstrom": [[-1.744, 2.303, -15.415], [-7.109, 0.365, -15.414], [-6.108, -2.653, -15.416], [-0.7, 7.837, -15.402], [-2.842, 5.329, -15.402], [-3.941, -0.197, -15.403], [-4.986, 2.884, -15.384], [-6.769, 2.297, -14.087], [-4.6, 4.72, -14.082], [-3.59, 1.627, -14.087], [-2.492, -1.435, -14.05], [-5.676, -0.749, -14.028], [-1.497, 4.101, -14.027], [-0.31, 0.979, -14.025], [-1.085, 5.927, -13.058], [-4.3, -2.013, -13.059], [-2.096, 0.419, -13.057], [-7.478, -1.433, -12.944], [-5.454, 1.198, -12.822], [-6.204, 4.122, -12.822], [-3.296, 3.312, -12.822], [-1.56, 2.726, -11.461], [-6.553, -2.722, -11.476], [-6.819, -0.019, -11.448], [-6.445, 2.583, -11.391], [-4.505, 4.279, -11.383], [-3.998, 1.753, -11.388], [-1.777, -0.067, -11.206], [-1.656, 5.887, -11.206], [-4.037, -1.512, -11.205], [-2.454, 1.444, -10.246], [-5.006, -2.857, -10.248], [-0.009, 5.722, -10.246], [-4.98, 2.875, -9.934], [-7.473, -1.433, -9.919], [-2.491, -1.44, -9.929], [-5.762, 4.411, -9.037], [-5.92, 1.435, -9.037], [-3.261, 2.782, -9.035], [-0.924, 1.468, -9.031], [-0.755, 4.392, -9.022], [-5.788, -1.542, -9.027], [-0.759, 7.062, -8.986], [-3.47, 5.759, -8.986], [-3.242, 0.127, -8.985], [0.0, -0.0, -8.159], [-2.492, 4.317, -8.156], [-4.982, -0.001, -8.158], [-4.97, 5.747, -7.489], [-7.477, 1.455, -7.487], [-2.507, 1.43, -7.487], [-1.732, 3.004, -6.768], [-6.72, -3.004, -6.768], [-4.226, -1.301, -6.762], [-6.499, -0.002, -6.768], [-1.745, 5.624, -6.76], [-1.503, -0.006, -6.762], [-4.002, 4.298, -6.754], [-6.707, 3.018, -6.754], [-4.244, 1.316, -6.753], [0.0, 2.877, -5.903], [-2.492, -1.438, -5.894], [-4.985, 2.877, -5.885], [-4.987, 0.0, -5.296], [-7.475, -4.315, -5.296], [-2.492, 4.314, -5.295], [-3.244, -0.124, -4.515], [-0.763, 1.57, -4.515], [-3.467, 2.871, -4.509], [-5.736, 4.193, -4.508], [-3.255, 5.886, -4.514], [-5.962, -1.445, -4.515], [-0.75, 4.192, -4.515], [-5.748, 1.567, -4.508], [-0.976, 7.188, -4.515], [-2.492, 1.439, -3.657], [-4.984, -2.878, -3.657], [0.0, 5.755, -3.657], [0.0, 2.878, -3.064], [-2.492, -1.439, -3.064], [-4.984, 2.878, -3.064], [-6.72, 0.128, -2.24], [-1.736, 2.75, -2.24], [-6.498, -2.878, -2.24], [-1.736, 0.128, -2.24], [-4.228, -1.567, -2.24], [-1.513, 5.755, -2.24], [-4.228, 4.445, -2.24], [-6.72, 2.75, -2.24], [-4.005, 1.439, -2.24], [-4.984, 0.0, -1.417], [-7.476, -4.316, -1.417], [-2.492, 4.316, -1.417], [-2.492, 1.439, -0.823], [-4.984, 5.755, -0.823], [-7.476, 1.439, -0.823], [-0.757, 1.311, 0.0], [-5.741, -1.311, 0.0], [-0.979, 4.316, 0.0], [-3.249, 5.627, 0.0], [-0.757, 7.322, 0.0], [-3.471, 0.0, 0.0], [-5.741, 1.311, 0.0], [-3.249, 3.006, 0.0], [-5.963, 4.316, 0.0], [0.0, 2.878, 0.823], [-2.492, -1.439, 0.823], [-4.984, 2.878, 0.823], [-4.984, 0.0, 1.417], [-7.476, -4.316, 1.417], [-2.492, 4.316, 1.417], [-4.228, 1.567, 2.24], [-6.72, -0.128, 2.24], [-4.005, -1.439, 2.24], [-6.72, -2.75, 2.24], [-1.736, -0.128, 2.24], [-6.498, 2.878, 2.24], [-1.736, 5.884, 2.24], [-4.228, 4.188, 2.24], [-1.513, 2.878, 2.24], [-2.492, 1.439, 3.064], [-4.984, -2.878, 3.064], [0.0, 5.755, 3.064], [0.0, 2.878, 3.657], [-2.492, -1.439, 3.657], [-4.984, 2.878, 3.657], [-5.75, -1.576, 4.513], [-3.236, 0.124, 4.513], [-5.964, 1.452, 4.513], [-0.767, 7.067, 4.529], [-5.736, 4.435, 4.529], [-0.971, 1.447, 4.529], [-3.251, 2.749, 4.519], [-0.755, 4.443, 4.519], [-3.468, 5.758, 4.519], [-4.984, -0.0, 5.261], [-7.476, -4.316, 5.324], [-2.492, 4.317, 5.306], [-2.479, 1.447, 5.894], [-4.982, -2.893, 5.893], [-0.013, 5.762, 5.893], [-6.509, 0.014, 6.737], [-4.233, -1.328, 6.738], [-4.208, 1.315, 6.739], [-6.706, -3.027, 6.786], [-1.5, 0.02, 6.785], [-1.742, 5.622, 6.786], [-6.743, 3.006, 6.784], [-3.996, 4.311, 6.784], [-1.734, 3.015, 6.785], [0.009, 2.869, 7.493], [-2.488, 7.204, 7.493], [-4.996, 2.876, 7.493], [-4.983, 0.0, 8.074], [-2.49, 4.315, 8.189], [0.001, -0.001, 8.217], [-5.66, 1.579, 8.939], [-3.277, -0.203, 8.94], [-6.011, -1.376, 8.939], [-5.691, 4.227, 9.04], [-0.811, 1.587, 9.043], [-0.967, 7.134, 9.041], [-0.792, 4.29, 9.106], [-3.36, 2.859, 9.107], [-3.317, 5.799, 9.104], [-5.099, -2.763, 9.85], [-7.317, 1.483, 9.852], [-2.531, 1.279, 9.852], [-0.044, 2.958, 10.3], [-4.888, 2.876, 10.3], [-2.537, 7.112, 10.3], [-6.609, 2.744, 11.157], [-6.543, -2.776, 11.159], [-1.794, 0.035, 11.16], [-4.251, -1.631, 11.284], [-6.758, 0.181, 11.284], [-3.937, 1.447, 11.284], [-4.281, 3.947, 11.798], [-1.911, 6.048, 11.798], [-1.276, 2.948, 11.8], [-4.989, -0.001, 12.765], [-3.836, 5.657, 12.958], [-0.652, 4.805, 12.958], [-2.984, 2.481, 12.96], [-7.15, -2.548, 13.029], [-1.698, -0.607, 13.029], [-6.108, 3.14, 13.03], [-4.732, 1.803, 14.052], [-3.542, -1.129, 14.049], [-6.681, -0.693, 14.052], [-2.491, 4.313, 14.091], [-1.455, 1.263, 14.124], [-5.652, 4.934, 14.123], [-0.373, 6.733, 14.127], [-3.225, 0.628, 15.344], [-5.313, -1.846, 15.34], [-6.416, 1.197, 15.346], [-1.067, 3.088, 15.394], [-2.149, 6.16, 15.399], [-4.268, 3.685, 15.397], [-0.003, 8.629, 15.436], [-3.921, 5.53, 16.685], [-4.985, -0.008, 16.679], [-7.105, -2.464, 16.682], [-1.799, -0.614, 16.684], [-6.055, 3.057, 16.683], [-0.722, 4.933, 16.687], [-2.839, 2.464, 16.684], [-6.77, -0.626, 17.929], [-0.356, 6.778, 17.936], [-2.494, 4.314, 17.936], [-4.633, 1.852, 17.925], [-1.43, 1.228, 17.934], [-3.562, -1.243, 17.928], [-5.699, 4.935, 17.939], [-5.345, -1.859, 19.203], [-6.408, 1.226, 19.201], [-1.07, 3.077, 19.207], [-3.205, 0.608, 19.202], [-0.002, 8.629, 19.206], [-2.144, 6.158, 19.205], [-4.275, 3.689, 19.207], [-0.722, 4.926, 20.485], [-1.785, -0.611, 20.487], [-3.924, 5.542, 20.483], [-6.051, 3.074, 20.488], [-2.855, 2.46, 20.482], [-4.985, -0.003, 20.479], [-7.127, -2.468, 20.485], [-6.758, -0.62, 21.741], [-0.361, 6.775, 21.716], [-2.498, 4.312, 21.731], [-4.636, 1.835, 21.732], [-1.424, 1.226, 21.734], [-3.566, -1.251, 21.741], [-5.709, 4.932, 21.743]]}, "structure_relaxed_in_r2scan": {"lattice_angstrom": [[0.0, 8.633, 0.0], [-7.476, -4.317, 0.0], [-0.342, 3.927, 38.359]], "species": ["Nb", "Nb", "Nb", "Nb", "Nb", "Nb", "Nb", "C", "C", "C", "C", "C", "C", "C", "Nb", "Nb", "Nb", "Nb", "Nb", "Nb", "Nb", "O", "O", "O", "O", "O", "O", "O", "O", "O", "Ga", "Ga", "Ga", "Ga", "Ga", "Ga", "O", "O", "O", "O", "O", "O", "O", "O", "O", "Ga", "Ga", "Ga", "Ga", "Ga", "Ga", "O", "O", "O", "O", "O", "O", "O", "O", "O", "Ga", "Ga", "Ga", "Ga", "Ga", "Ga", "O", "O", "O", "O", "O", "O", "O", "O", "O", "Ga", "Ga", "Ga", "Ga", "Ga", "Ga", "O", "O", "O", "O", "O", "O", "O", "O", "O", "Ga", "Ga", "Ga", "Ga", "Ga", "Ga", "O", "O", "O", "O", "O", "O", "O", "O", "O", "Ga", "Ga", "Ga", "Ga", "Ga", "Ga", "O", "O", "O", "O", "O", "O", "O", "O", "O", "Ga", "Ga", "Ga", "Ga", "Ga", "Ga", "O", "O", "O", "O", "O", "O", "O", "O", "O", "Ga", "Ga", "Ga", "Ga", "Ga", "Ga", "O", "O", "O", "O", "O", "O", "O", "O", "O", "Ga", "Ga", "Ga", "Ga", "Ga", "Ga", "O", "O", "O", "O", "O", "O", "O", "O", "O", "Ga", "Ga", "Ga", "Ga", "Ga", "Ga", "O", "O", "O", "O", "O", "O", "O", "O", "O", "Nb", "Nb", "Nb", "Nb", "Nb", "Nb", "Nb", "C", "C", "C", "C", "C", "C", "C", "Nb", "Nb", "Nb", "Nb", "Nb", "Nb", "Nb", "C", "C", "C", "C", "C", "C", "C", "Nb", "Nb", "Nb", "Nb", "Nb", "Nb", "Nb", "C", "C", "C", "C", "C", "C", "C", "Nb", "Nb", "Nb", "Nb", "Nb", "Nb", "Nb", "C", "C", "C", "C", "C", "C", "C"], "cartesian_positions_angstrom": [[-1.768, 2.328, -15.362], [-7.075, 0.355, -15.357], [-6.133, -2.685, -15.356], [-0.66, 7.791, -15.337], [-2.878, 5.296, -15.337], [-3.958, -0.192, -15.33], [-4.994, 2.87, -15.357], [-6.76, 2.286, -14.047], [-4.616, 4.694, -14.056], [-3.59, 1.624, -14.056], [-2.498, -1.452, -14.019], [-5.69, -0.772, -14.014], [-1.474, 4.081, -14.011], [-0.319, 0.975, -14.019], [-1.096, 5.905, -13.04], [-4.316, -2.036, -13.041], [-2.091, 0.394, -13.056], [-7.475, -1.454, -12.91], [-5.47, 1.15, -12.797], [-6.242, 4.144, -12.803], [-3.251, 3.323, -12.794], [-1.553, 2.802, -11.352], [-6.63, -2.74, -11.352], [-6.776, -0.048, -11.364], [-6.442, 2.597, -11.339], [-4.498, 4.286, -11.352], [-4.006, 1.757, -11.356], [-1.793, -0.044, -11.166], [-1.64, 5.892, -11.154], [-4.047, -1.528, -11.161], [-2.457, 1.464, -10.247], [-5.021, -2.86, -10.24], [0.002, 5.717, -10.24], [-4.986, 2.878, -9.947], [-7.478, -1.437, -9.939], [-2.494, -1.437, -9.962], [-5.754, 4.412, -8.99], [-5.924, 1.442, -8.99], [-3.273, 2.782, -8.994], [-0.948, 1.48, -8.964], [-0.735, 4.398, -8.963], [-5.795, -1.559, -8.965], [-0.767, 7.064, -8.947], [-3.471, 5.764, -8.946], [-3.241, 0.125, -8.951], [-0.007, 0.0, -8.172], [-2.488, 4.323, -8.171], [-4.98, -0.007, -8.171], [-4.975, 5.749, -7.508], [-7.475, 1.451, -7.508], [-2.504, 1.435, -7.511], [-1.741, 3.004, -6.723], [-6.718, -3.01, -6.725], [-4.232, -1.308, -6.719], [-6.494, 0.008, -6.722], [-1.737, 5.622, -6.72], [-1.507, 0.006, -6.72], [-4.004, 4.313, -6.713], [-6.715, 3.009, -6.713], [-4.233, 1.314, -6.716], [0.001, 2.879, -5.91], [-2.491, -1.437, -5.905], [-4.983, 2.878, -5.897], [-4.985, 0.002, -5.31], [-7.474, -4.315, -5.31], [-2.492, 4.316, -5.31], [-3.249, -0.129, -4.48], [-0.757, 1.569, -4.482], [-3.469, 2.88, -4.475], [-5.742, 4.188, -4.475], [-3.25, 5.886, -4.482], [-5.963, -1.437, -4.479], [-0.756, 4.187, -4.48], [-5.741, 1.567, -4.476], [-0.978, 7.196, -4.48], [-2.492, 1.439, -3.657], [-4.984, -2.878, -3.657], [0.0, 5.755, -3.657], [0.0, 2.878, -3.064], [-2.492, -1.439, -3.064], [-4.984, 2.878, -3.064], [-6.72, 0.128, -2.24], [-1.736, 2.75, -2.24], [-6.498, -2.878, -2.24], [-1.736, 0.128, -2.24], [-4.228, -1.567, -2.24], [-1.513, 5.755, -2.24], [-4.228, 4.445, -2.24], [-6.72, 2.75, -2.24], [-4.005, 1.439, -2.24], [-4.984, 0.0, -1.417], [-7.476, -4.316, -1.417], [-2.492, 4.316, -1.417], [-2.492, 1.439, -0.823], [-4.984, 5.755, -0.823], [-7.476, 1.439, -0.823], [-0.757, 1.311, 0.0], [-5.741, -1.311, 0.0], [-0.979, 4.316, 0.0], [-3.249, 5.627, 0.0], [-0.757, 7.322, 0.0], [-3.471, 0.0, 0.0], [-5.741, 1.311, 0.0], [-3.249, 3.006, 0.0], [-5.963, 4.316, 0.0], [0.0, 2.878, 0.823], [-2.492, -1.439, 0.823], [-4.984, 2.878, 0.823], [-4.984, 0.0, 1.417], [-7.476, -4.316, 1.417], [-2.492, 4.316, 1.417], [-4.228, 1.567, 2.24], [-6.72, -0.128, 2.24], [-4.005, -1.439, 2.24], [-6.72, -2.75, 2.24], [-1.736, -0.128, 2.24], [-6.498, 2.878, 2.24], [-1.736, 5.884, 2.24], [-4.228, 4.188, 2.24], [-1.513, 2.878, 2.24], [-2.492, 1.439, 3.064], [-4.984, -2.878, 3.064], [0.0, 5.755, 3.064], [0.0, 2.878, 3.657], [-2.492, -1.439, 3.657], [-4.984, 2.878, 3.657], [-5.744, -1.572, 4.481], [-3.242, 0.128, 4.481], [-5.966, 1.443, 4.479], [-0.76, 7.068, 4.497], [-5.739, 4.441, 4.498], [-0.975, 1.44, 4.496], [-3.246, 2.75, 4.486], [-0.757, 4.447, 4.486], [-3.472, 5.752, 4.484], [-4.984, -0.0, 5.275], [-7.476, -4.317, 5.337], [-2.491, 4.317, 5.311], [-2.479, 1.444, 5.901], [-4.984, -2.891, 5.901], [-0.01, 5.762, 5.9], [-6.507, 0.003, 6.699], [-4.225, -1.321, 6.7], [-4.218, 1.316, 6.698], [-6.716, -3.016, 6.742], [-1.506, 0.004, 6.742], [-1.748, 5.621, 6.737], [-6.73, 3.009, 6.743], [-3.993, 4.304, 6.736], [-1.732, 3.022, 6.738], [0.001, 2.872, 7.509], [-2.487, 7.195, 7.512], [-4.989, 2.878, 7.508], [-4.982, -0.002, 8.084], [-2.495, 4.316, 8.191], [-0.001, 0.002, 8.234], [-5.678, 1.575, 8.9], [-3.272, -0.188, 8.905], [-6.004, -1.389, 8.905], [-5.688, 4.231, 8.98], [-0.823, 1.591, 8.983], [-0.97, 7.127, 8.982], [-0.778, 4.277, 9.037], [-3.38, 2.847, 9.04], [-3.32, 5.819, 9.042], [-5.109, -2.774, 9.873], [-7.326, 1.49, 9.855], [-2.523, 1.28, 9.88], [-0.054, 2.961, 10.292], [-4.881, 2.872, 10.288], [-2.554, 7.109, 10.295], [-6.599, 2.757, 11.099], [-6.574, -2.781, 11.108], [-1.79, 0.01, 11.11], [-4.253, -1.65, 11.258], [-6.785, 0.183, 11.247], [-3.938, 1.456, 11.252], [-4.283, 3.984, 11.709], [-1.895, 6.025, 11.718], [-1.332, 2.914, 11.697], [-5.022, 0.022, 12.747], [-3.852, 5.639, 12.944], [-0.63, 4.88, 12.938], [-2.954, 2.484, 12.942], [-7.128, -2.502, 13.018], [-1.777, -0.598, 13.026], [-6.094, 3.093, 13.008], [-4.705, 1.843, 14.057], [-3.539, -1.164, 14.061], [-6.738, -0.686, 14.06], [-2.486, 4.312, 14.059], [-1.455, 1.259, 14.077], [-5.673, 4.94, 14.07], [-0.378, 6.755, 14.082], [-3.246, 0.612, 15.321], [-5.312, -1.808, 15.288], [-6.394, 1.194, 15.322], [-1.112, 3.076, 15.382], [-2.124, 6.132, 15.4], [-4.279, 3.732, 15.394], [-0.009, 8.643, 15.39], [-3.908, 5.556, 16.653], [-4.991, -0.005, 16.645], [-7.108, -2.468, 16.648], [-1.795, -0.599, 16.652], [-6.056, 3.068, 16.646], [-0.714, 4.925, 16.653], [-2.858, 2.467, 16.644], [-6.788, -0.639, 17.895], [-0.358, 6.791, 17.93], [-2.48, 4.293, 17.984], [-4.618, 1.891, 17.93], [-1.451, 1.246, 17.938], [-3.555, -1.249, 17.897], [-5.66, 4.923, 17.907], [-5.34, -1.838, 19.188], [-6.399, 1.238, 19.184], [-1.059, 3.086, 19.194], [-3.205, 0.604, 19.189], [-0.007, 8.634, 19.192], [-2.13, 6.178, 19.191], [-4.286, 3.707, 19.192], [-0.721, 4.922, 20.454], [-1.788, -0.606, 20.481], [-3.915, 5.514, 20.434], [-6.03, 3.084, 20.466], [-2.837, 2.493, 20.435], [-4.969, 0.019, 20.46], [-7.144, -2.451, 20.431], [-6.748, -0.608, 21.74], [-0.352, 6.798, 21.717], [-2.484, 4.335, 21.742], [-4.636, 1.856, 21.731], [-1.411, 1.23, 21.73], [-3.562, -1.238, 21.743], [-5.702, 4.953, 21.742]]}}, {"contact_face": "(111)", "contact_strains_percent": [3.0, 3.0], "area_angstrom2": 64.5, "formula": "C35Ga54Nb42O90", "electron_barrier_eV": 0.43, "hole_barrier_eV": 4.19, "interface_energy_J_per_m2": -1.19, "k_mesh": [4, 4, 1], "largest_force_eV_per_angstrom": 0.102, "relaxation_settled": true, "thickest_mixed_layer_angstrom": 0.0, "contact_atoms": 77, "contact_atoms_over_3.6_angstrom_from_the_semiconductors": 49, "structure_from_the_learned_potential": {"lattice_angstrom": [[0.0, 8.633, 0.0], [-7.476, -4.317, 0.0], [-3.395, -1.566, 36.236]], "species": ["Nb", "Nb", "Nb", "Nb", "Nb", "Nb", "Nb", "C", "C", "C", "C", "C", "C", "C", "Nb", "Nb", "Nb", "Nb", "Nb", "Nb", "Nb", "O", "O", "O", "O", "O", "O", "O", "O", "O", "Ga", "Ga", "Ga", "Ga", "Ga", "Ga", "O", "O", "O", "O", "O", "O", "O", "O", "O", "Ga", "Ga", "Ga", "Ga", "Ga", "Ga", "O", "O", "O", "O", "O", "O", "O", "O", "O", "Ga", "Ga", "Ga", "Ga", "Ga", "Ga", "O", "O", "O", "O", "O", "O", "O", "O", "O", "Ga", "Ga", "Ga", "Ga", "Ga", "Ga", "O", "O", "O", "O", "O", "O", "O", "O", "O", "Ga", "Ga", "Ga", "Ga", "Ga", "Ga", "O", "O", "O", "O", "O", "O", "O", "O", "O", "Ga", "Ga", "Ga", "Ga", "Ga", "Ga", "O", "O", "O", "O", "O", "O", "O", "O", "O", "Ga", "Ga", "Ga", "Ga", "Ga", "Ga", "O", "O", "O", "O", "O", "O", "O", "O", "O", "Ga", "Ga", "Ga", "Ga", "Ga", "Ga", "O", "O", "O", "O", "O", "O", "O", "O", "O", "Ga", "Ga", "Ga", "Ga", "Ga", "Ga", "O", "O", "O", "O", "O", "O", "O", "O", "O", "Nb", "Nb", "Nb", "Nb", "Nb", "Nb", "Nb", "C", "C", "C", "C", "C", "C", "C", "Nb", "Nb", "Nb", "Nb", "Nb", "Nb", "Nb", "C", "C", "C", "C", "C", "C", "C", "Nb", "Nb", "Nb", "Nb", "Nb", "Nb", "Nb", "C", "C", "C", "C", "C", "C", "C", "Nb", "Nb", "Nb", "Nb", "Nb", "Nb", "Nb", "C", "C", "C", "C", "C", "C", "C"], "cartesian_positions_angstrom": [[-1.56, 2.591, -15.495], [-2.609, 5.642, -15.455], [-4.748, 3.182, -15.442], [-3.71, 0.137, -15.428], [-6.945, 0.694, -15.425], [-0.541, 8.158, -15.408], [-5.876, -2.364, -15.391], [-4.057, -1.716, -14.247], [-5.189, 1.3, -14.103], [-2.981, 3.803, -14.099], [-0.867, 6.301, -14.079], [-1.958, 0.669, -14.059], [-6.173, 4.443, -14.057], [-7.229, -1.136, -14.051], [-6.551, 2.612, -13.102], [-3.336, 1.932, -13.058], [-4.352, 5.089, -13.05], [-0.197, 1.425, -12.971], [-5.405, -0.494, -12.936], [-1.209, 4.418, -12.908], [-2.412, -1.308, -12.861], [-1.685, 2.525, -11.738], [-4.203, -1.75, -11.663], [-6.971, -0.064, -11.448], [-1.659, 5.849, -11.404], [-4.358, 4.242, -11.265], [-4.169, 1.492, -11.268], [-6.722, -2.712, -11.216], [-6.576, 2.786, -11.186], [-1.955, -0.231, -11.16], [-0.032, 5.725, -10.293], [-2.515, 1.37, -10.282], [-5.025, -2.909, -10.265], [-4.997, 2.843, -9.977], [-7.435, -1.46, -9.916], [-2.439, 7.206, -9.743], [-0.802, 4.36, -9.103], [-3.269, 2.746, -9.054], [-5.73, -1.534, -9.045], [-0.975, 1.447, -9.05], [-3.442, 5.778, -9.051], [-5.97, 1.42, -9.004], [-5.725, 4.417, -8.966], [-0.746, 7.036, -8.944], [-3.266, 0.096, -8.924], [-2.497, 4.287, -8.182], [-7.462, -4.299, -8.154], [-5.008, 0.008, -8.133], [-2.511, 1.43, -7.504], [-4.986, 5.742, -7.494], [-7.458, 1.465, -7.491], [-1.739, 5.618, -6.782], [-1.735, 3.001, -6.775], [-3.988, 4.304, -6.769], [-6.512, -0.009, -6.766], [-6.734, -2.989, -6.768], [-1.506, -0.008, -6.763], [-4.231, -1.319, -6.751], [-4.248, 1.314, -6.739], [-6.706, 3.027, -6.735], [-0.01, 2.879, -5.895], [-2.492, -1.446, -5.897], [-4.979, 2.882, -5.886], [-4.983, -0.001, -5.285], [-7.479, -4.319, -5.295], [-2.491, 4.317, -5.309], [-3.241, -0.126, -4.511], [-0.764, 1.568, -4.514], [-3.467, 2.874, -4.512], [-5.735, 4.197, -4.512], [-3.254, 5.883, -4.516], [-5.965, -1.444, -4.511], [-0.754, 4.192, -4.517], [-5.748, 1.567, -4.504], [-0.98, 7.184, -4.514], [-2.492, 1.439, -3.657], [-4.984, -2.878, -3.657], [0.0, 5.755, -3.657], [0.0, 2.878, -3.064], [-2.492, -1.439, -3.064], [-4.984, 2.878, -3.064], [-6.72, 0.128, -2.24], [-1.736, 2.75, -2.24], [-6.498, -2.878, -2.24], [-1.736, 0.128, -2.24], [-4.228, -1.567, -2.24], [-1.513, 5.755, -2.24], [-4.228, 4.445, -2.24], [-6.72, 2.75, -2.24], [-4.005, 1.439, -2.24], [-4.984, 0.0, -1.417], [-7.476, -4.316, -1.417], [-2.492, 4.316, -1.417], [-2.492, 1.439, -0.823], [-4.984, 5.755, -0.823], [-7.476, 1.439, -0.823], [-0.757, 1.311, 0.0], [-5.741, -1.311, 0.0], [-0.979, 4.316, 0.0], [-3.249, 5.627, 0.0], [-0.757, 7.322, 0.0], [-3.471, 0.0, 0.0], [-5.741, 1.311, 0.0], [-3.249, 3.006, 0.0], [-5.963, 4.316, 0.0], [0.0, 2.878, 0.823], [-2.492, -1.439, 0.823], [-4.984, 2.878, 0.823], [-4.984, 0.0, 1.417], [-7.476, -4.316, 1.417], [-2.492, 4.316, 1.417], [-4.228, 1.567, 2.24], [-6.72, -0.128, 2.24], [-4.005, -1.439, 2.24], [-6.72, -2.75, 2.24], [-1.736, -0.128, 2.24], [-6.498, 2.878, 2.24], [-1.736, 5.884, 2.24], [-4.228, 4.188, 2.24], [-1.513, 2.878, 2.24], [-2.492, 1.439, 3.064], [-4.984, -2.878, 3.064], [0.0, 5.755, 3.064], [0.0, 2.878, 3.657], [-2.492, -1.439, 3.657], [-4.984, 2.878, 3.657], [-5.741, -1.586, 4.519], [-3.257, 0.129, 4.504], [-5.955, 1.454, 4.522], [-0.753, 7.057, 4.514], [-5.742, 4.441, 4.521], [-0.983, 1.452, 4.499], [-3.26, 2.755, 4.519], [-0.736, 4.447, 4.492], [-3.479, 5.756, 4.528], [-4.994, -0.008, 5.256], [-7.486, -4.308, 5.266], [-2.466, 4.316, 5.254], [-2.494, 1.46, 5.9], [-5.01, -2.887, 5.935], [0.021, 5.752, 5.917], [-1.549, -0.008, 6.682], [-1.756, 5.607, 6.697], [-6.51, -0.029, 6.717], [-1.749, 3.003, 6.755], [-6.704, 3.01, 6.797], [-4.193, -1.319, 6.795], [-4.194, 1.322, 6.798], [-6.73, -2.991, 6.803], [-4.091, 4.311, 6.841], [-2.461, 7.151, 7.52], [-4.976, 2.838, 7.681], [-0.03, 2.87, 7.735], [-5.029, 0.024, 8.022], [-0.067, -0.017, 8.039], [-2.527, 4.328, 8.048], [-1.164, 7.331, 8.918], [-0.871, 4.208, 8.938], [-5.71, 1.589, 8.966], [-0.783, 1.482, 9.016], [-5.975, -1.296, 9.017], [-3.234, 5.81, 9.136], [-3.544, 3.133, 9.192], [-3.606, -0.11, 9.407], [-6.129, 4.163, 9.486], [-2.338, 7.194, 10.617], [-4.246, 4.708, 10.659], [-3.137, 1.557, 10.696], [-6.341, 2.323, 10.728], [-5.239, -0.877, 10.807], [-7.472, -3.332, 10.812], [-1.01, 4.104, 10.858], [-4.596, 2.821, 11.804], [-6.713, 0.378, 11.812], [-0.398, 7.786, 11.812], [-2.449, 5.343, 11.832], [-5.671, -2.708, 11.854], [-1.464, 2.269, 11.857], [-3.516, -0.219, 12.005], [-4.99, 1.035, 13.15], [-0.684, 5.989, 13.162], [-2.874, 3.491, 13.175], [-1.74, 0.409, 13.182], [-7.095, -1.487, 13.197], [-3.895, -2.11, 13.207], [-6.015, 4.088, 13.243], [-2.113, 7.172, 14.46], [-1.055, 4.09, 14.455], [-7.446, -3.315, 14.481], [-4.26, 4.699, 14.484], [-3.188, 1.631, 14.463], [-6.397, 2.236, 14.469], [-5.322, -0.836, 14.47], [-5.677, -2.683, 15.728], [-4.616, 2.853, 15.714], [-3.543, -0.223, 15.722], [-0.34, 7.792, 15.717], [-6.755, 0.391, 15.713], [-2.47, 5.311, 15.707], [-1.398, 2.247, 15.724], [-3.892, -2.077, 16.994], [-2.826, 3.468, 16.996], [-1.76, 0.389, 16.995], [-6.037, 4.096, 17.001], [-4.967, 1.0, 16.986], [-0.701, 5.937, 16.995], [-7.106, -1.459, 17.002], [-7.465, -3.312, 18.276], [-6.39, 2.252, 18.268], [-5.322, -0.842, 18.275], [-2.126, 7.178, 18.279], [-1.053, 4.105, 18.276], [-4.238, 4.713, 18.283], [-3.181, 1.617, 18.276], [-5.676, -2.692, 19.53], [-4.606, 2.85, 19.504], [-3.544, -0.234, 19.524], [-0.344, 7.79, 19.523], [-6.737, 0.396, 19.508], [-2.481, 5.322, 19.536], [-1.414, 2.241, 19.53]]}, "structure_relaxed_in_r2scan": {"lattice_angstrom": [[0.0, 8.633, 0.0], [-7.476, -4.317, 0.0], [-3.402, -1.614, 36.122]], "species": ["Nb", "Nb", "Nb", "Nb", "Nb", "Nb", "Nb", "C", "C", "C", "C", "C", "C", "C", "Nb", "Nb", "Nb", "Nb", "Nb", "Nb", "Nb", "O", "O", "O", "O", "O", "O", "O", "O", "O", "Ga", "Ga", "Ga", "Ga", "Ga", "Ga", "O", "O", "O", "O", "O", "O", "O", "O", "O", "Ga", "Ga", "Ga", "Ga", "Ga", "Ga", "O", "O", "O", "O", "O", "O", "O", "O", "O", "Ga", "Ga", "Ga", "Ga", "Ga", "Ga", "O", "O", "O", "O", "O", "O", "O", "O", "O", "Ga", "Ga", "Ga", "Ga", "Ga", "Ga", "O", "O", "O", "O", "O", "O", "O", "O", "O", "Ga", "Ga", "Ga", "Ga", "Ga", "Ga", "O", "O", "O", "O", "O", "O", "O", "O", "O", "Ga", "Ga", "Ga", "Ga", "Ga", "Ga", "O", "O", "O", "O", "O", "O", "O", "O", "O", "Ga", "Ga", "Ga", "Ga", "Ga", "Ga", "O", "O", "O", "O", "O", "O", "O", "O", "O", "Ga", "Ga", "Ga", "Ga", "Ga", "Ga", "O", "O", "O", "O", "O", "O", "O", "O", "O", "Ga", "Ga", "Ga", "Ga", "Ga", "Ga", "O", "O", "O", "O", "O", "O", "O", "O", "O", "Nb", "Nb", "Nb", "Nb", "Nb", "Nb", "Nb", "C", "C", "C", "C", "C", "C", "C", "Nb", "Nb", "Nb", "Nb", "Nb", "Nb", "Nb", "C", "C", "C", "C", "C", "C", "C", "Nb", "Nb", "Nb", "Nb", "Nb", "Nb", "Nb", "C", "C", "C", "C", "C", "C", "C", "Nb", "Nb", "Nb", "Nb", "Nb", "Nb", "Nb", "C", "C", "C", "C", "C", "C", "C"], "cartesian_positions_angstrom": [[-1.539, 2.665, -15.406], [-2.575, 5.689, -15.406], [-4.731, 3.201, -15.394], [-3.68, 0.16, -15.358], [-6.884, 0.692, -15.335], [-0.541, 8.227, -15.29], [-5.823, -2.31, -15.303], [-4.048, -1.688, -14.145], [-5.118, 1.364, -14.052], [-2.959, 3.843, -14.05], [-0.84, 6.336, -14.039], [-1.948, 0.703, -14.009], [-6.152, 4.496, -13.995], [-7.184, -1.073, -13.997], [-6.522, 2.639, -13.079], [-3.275, 1.98, -12.997], [-4.312, 5.086, -13.001], [-0.189, 1.48, -12.927], [-5.394, -0.386, -12.832], [-1.194, 4.462, -12.847], [-2.368, -1.27, -12.819], [-1.669, 2.57, -11.612], [-4.176, -1.709, -11.555], [-6.979, -0.086, -11.333], [-1.653, 5.896, -11.31], [-4.344, 4.254, -11.184], [-4.172, 1.48, -11.221], [-6.716, -2.738, -11.147], [-6.553, 2.774, -11.131], [-1.906, -0.198, -11.114], [-0.02, 5.739, -10.25], [-2.516, 1.362, -10.246], [-5.035, -2.897, -10.238], [-4.989, 2.847, -9.972], [-7.454, -1.451, -9.91], [-2.446, 7.172, -9.783], [-0.793, 4.379, -9.014], [-3.274, 2.732, -8.988], [-5.751, -1.546, -8.975], [-0.983, 1.457, -8.98], [-3.452, 5.78, -8.975], [-5.965, 1.429, -8.937], [-5.727, 4.418, -8.907], [-0.765, 7.039, -8.89], [-3.26, 0.074, -8.889], [-2.506, 4.287, -8.174], [-7.47, -4.307, -8.158], [-5.002, 0.0, -8.131], [-2.506, 1.43, -7.502], [-4.993, 5.741, -7.495], [-7.465, 1.452, -7.489], [-1.736, 5.613, -6.72], [-1.743, 2.999, -6.721], [-3.995, 4.311, -6.72], [-6.509, -0.006, -6.712], [-6.732, -3.001, -6.715], [-1.51, -0.001, -6.712], [-4.239, -1.325, -6.702], [-4.235, 1.305, -6.695], [-6.716, 3.012, -6.69], [-0.011, 2.876, -5.892], [-2.493, -1.446, -5.898], [-4.982, 2.877, -5.89], [-4.985, -0.004, -5.292], [-7.478, -4.32, -5.303], [-2.492, 4.316, -5.311], [-3.249, -0.13, -4.476], [-0.759, 1.564, -4.479], [-3.469, 2.879, -4.477], [-5.74, 4.192, -4.478], [-3.25, 5.88, -4.48], [-5.965, -1.438, -4.472], [-0.76, 4.187, -4.48], [-5.742, 1.562, -4.471], [-0.98, 7.192, -4.476], [-2.492, 1.439, -3.657], [-4.984, -2.878, -3.657], [0.0, 5.755, -3.657], [0.0, 2.878, -3.064], [-2.492, -1.439, -3.064], [-4.984, 2.878, -3.064], [-6.72, 0.128, -2.24], [-1.736, 2.75, -2.24], [-6.498, -2.878, -2.24], [-1.736, 0.128, -2.24], [-4.228, -1.567, -2.24], [-1.513, 5.755, -2.24], [-4.228, 4.445, -2.24], [-6.72, 2.75, -2.24], [-4.005, 1.439, -2.24], [-4.984, 0.0, -1.417], [-7.476, -4.316, -1.417], [-2.492, 4.316, -1.417], [-2.492, 1.439, -0.823], [-4.984, 5.755, -0.823], [-7.476, 1.439, -0.823], [-0.757, 1.311, 0.0], [-5.741, -1.311, 0.0], [-0.979, 4.316, 0.0], [-3.249, 5.627, 0.0], [-0.757, 7.322, 0.0], [-3.471, 0.0, 0.0], [-5.741, 1.311, 0.0], [-3.249, 3.006, 0.0], [-5.963, 4.316, 0.0], [0.0, 2.878, 0.823], [-2.492, -1.439, 0.823], [-4.984, 2.878, 0.823], [-4.984, 0.0, 1.417], [-7.476, -4.316, 1.417], [-2.492, 4.316, 1.417], [-4.228, 1.567, 2.24], [-6.72, -0.128, 2.24], [-4.005, -1.439, 2.24], [-6.72, -2.75, 2.24], [-1.736, -0.128, 2.24], [-6.498, 2.878, 2.24], [-1.736, 5.884, 2.24], [-4.228, 4.188, 2.24], [-1.513, 2.878, 2.24], [-2.492, 1.439, 3.064], [-4.984, -2.878, 3.064], [0.0, 5.755, 3.064], [0.0, 2.878, 3.657], [-2.492, -1.439, 3.657], [-4.984, 2.878, 3.657], [-5.74, -1.579, 4.482], [-3.262, 0.131, 4.467], [-5.961, 1.448, 4.478], [-0.753, 7.063, 4.477], [-5.745, 4.446, 4.483], [-0.982, 1.44, 4.464], [-3.256, 2.754, 4.477], [-0.749, 4.448, 4.456], [-3.479, 5.751, 4.48], [-4.996, -0.002, 5.258], [-7.483, -4.312, 5.269], [-2.477, 4.314, 5.253], [-2.495, 1.451, 5.899], [-5.013, -2.877, 5.93], [0.012, 5.753, 5.918], [-1.564, -0.021, 6.66], [-1.762, 5.622, 6.656], [-6.515, -0.027, 6.668], [-1.744, 3.0, 6.701], [-6.704, 3.019, 6.743], [-4.194, -1.314, 6.739], [-4.213, 1.329, 6.734], [-6.743, -2.995, 6.752], [-4.077, 4.317, 6.767], [-2.486, 7.142, 7.552], [-4.98, 2.853, 7.665], [-0.033, 2.864, 7.734], [-5.031, 0.036, 7.995], [-0.073, -0.02, 8.015], [-2.518, 4.327, 8.013], [-1.118, 7.305, 8.892], [-0.878, 4.18, 8.892], [-5.734, 1.573, 8.902], [-0.811, 1.471, 8.98], [-5.968, -1.304, 8.945], [-3.204, 5.824, 9.07], [-3.577, 3.125, 9.082], [-3.57, -0.112, 9.31], [-6.084, 4.174, 9.385], [-2.3, 7.178, 10.585], [-4.217, 4.699, 10.606], [-3.035, 1.596, 10.584], [-6.298, 2.326, 10.685], [-5.236, -0.918, 10.755], [-7.431, -3.364, 10.769], [-0.99, 4.096, 10.844], [-4.528, 2.818, 11.765], [-6.662, 0.388, 11.755], [-0.368, 7.8, 11.773], [-2.419, 5.333, 11.803], [-5.633, -2.71, 11.805], [-1.378, 2.253, 11.819], [-3.497, -0.205, 11.904], [-4.922, 1.015, 13.057], [-0.637, 6.019, 13.07], [-2.84, 3.442, 13.091], [-1.727, 0.402, 13.138], [-7.078, -1.481, 13.143], [-3.852, -2.126, 13.174], [-5.95, 4.111, 13.155], [-2.09, 7.175, 14.38], [-1.015, 4.088, 14.4], [-7.417, -3.326, 14.406], [-4.217, 4.707, 14.406], [-3.151, 1.624, 14.393], [-6.362, 2.249, 14.395], [-5.276, -0.844, 14.397], [-5.679, -2.678, 15.686], [-4.577, 2.874, 15.635], [-3.498, -0.19, 15.691], [-0.325, 7.748, 15.679], [-6.703, 0.369, 15.672], [-2.413, 5.306, 15.663], [-1.365, 2.233, 15.702], [-3.868, -2.085, 16.954], [-2.808, 3.472, 16.946], [-1.737, 0.381, 16.945], [-6.002, 4.08, 16.945], [-4.927, 1.008, 16.932], [-0.666, 5.948, 16.93], [-7.055, -1.465, 16.941], [-7.469, -3.312, 18.186], [-6.369, 2.219, 18.188], [-5.293, -0.89, 18.226], [-2.084, 7.195, 18.222], [-0.979, 4.103, 18.162], [-4.175, 4.699, 18.238], [-3.163, 1.621, 18.223], [-5.653, -2.698, 19.494], [-4.576, 2.848, 19.476], [-3.527, -0.229, 19.49], [-0.31, 7.783, 19.482], [-6.708, 0.388, 19.48], [-2.446, 5.316, 19.485], [-1.38, 2.237, 19.501]]}}], "notes_on_the_results": {"notes": ["in cells 1 and 2 the two interfaces together hold much more O than the semiconductor's formula gives, as the search could add and remove atoms; a real contact with less O to draw on could have another barrier", "at electron barriers under 0.27 eV the Fermi level is inside r²SCAN's own conduction band, whose electrons may hold the barrier up", "a negative interface energy may mean that the two crystals gain by reacting, or may come from where a free chemical potential was put in its range. The barrier is that of the arrangements found, and another search could give a different one", "the search could add or remove atoms at the chemical potentials given, as if from a reservoir, and the interface energy includes what that gained; had the two crystals been their only source, with pure elements left over, the same cells would give 1.36 J/m², or less if those elements reacted in turn"]}, "run_times": ["structure search with the learned potential PET-MAD, 2 runs (221 to 236 atoms): 775 to 1,602 s each on 16 vCPUs (AMD EPYC, Intel Xeon).", "r²SCAN relaxation in our DFT code, 2 runs (221 to 236 atoms): 476 to 535 s each on 16 vCPUs (AMD EPYC).", "r²SCAN single point in our DFT code (236 atoms): 1,957 s on 16 vCPUs (AMD EPYC).", "r²SCAN single point in our DFT code (221 atoms): 275 s on 16 vCPUs (AMD EPYC)."]}